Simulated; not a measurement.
{"material": "amorphous Hf₀.₉Si₀.₁O₂ on monolayer MoSe₂", "family": "amorphous insulators on monolayer channels", "design": {"channel": "MoSe2", "host": "Hf", "guest": "Si", "share": 0.1, "nitrogen": 0}, "what": "one periodic stack of amorphous Hf₀.₉Si₀.₁O₂ and monolayer MoSe₂, with two interfaces", "formula": "Hf36Mo12H8O84Se24Si4", "method": "A stack is periodic, with one perfect trigonal prismatic sheet of 12 formula units between the two faces of a film of the insulator. The film was melted and quenched alone by the learned potential PET-MAD, with every mass set to 25 u, and four hydrogens on each face, which extra anions balance (two H₂O in an oxide). Restraints kept it within 21 Å, the anions apart, and each hydrogen on an anion near its face. That potential, with D3's dispersion, laid the sheet on the film and set the stack's height. Then r²SCAN+rVV10 relaxed its atoms for up to about eight steps at Γ, and r²SCAN at one other k-point lined up the sheet and the film's middle by the potentials at their atoms. The insulator's edges are medians over 6 cells of the glass alone, which PET-MAD quenched and r²SCAN relaxed. They are from PBE0 with 1/ε∞ of exact exchange, in one snapshot of PET-MAD's zero-point and 300 K vibrations. The sheet is cut from the 2H crystal, as r²SCAN+rVV10 relaxes that. Its edges are the free sheet's in HSE06, each moved as spin–orbit coupling moves r²SCAN's. The code is our DFT code, but for the crystal, the spin–orbit shifts and the glass's ε∞, which are VASP's.", "check_against_measurements": {"summary": "This method failed its check, against 20 barriers for holes by photoemission on MoS₂ and WS₂ of one or more layers. A change of insulator was 1.31 eV off (root mean square), where 0.5 was allowed and predicting no change gives 1.28. The values were 1.0 eV off, and the worst, one each of TiO₂ and ZnO, 2.5 eV. Three changes of channel on silica were 0.95 eV off, against 0.57. Six conduction edges by internal photoemission were from 0.4 eV too low to 1.4 eV too high. These figures are from before hydrogen was tethered to the anions in the melt. The channel's gap, which the barrier for electrons subtracts, is unchecked, as are the density, the permittivity and the bonds.", "properties": {}}, "caveats": ["The barriers rest on the dipoles of the film's faces, which the potential and the assumed amount of hydrogen set, and the standard errors leave that out. The potential feels no long-range field, and nothing keeps a film unpolarised. So a stack's barriers are for the film's middle, between faces whose own can differ by 2 eV. An insulator that is grown on a sheet may meet it quite differently, and its screening of the sheet's gap isn't included.", "A stack has a gap if r²SCAN gives it over 0.3 eV at its one k-point. The others are averaged in, and the mean is unsound if they are the majority.", "By our own rule, a cell is partly crystallised if its cations' strongest Bragg peak is over half a perfect crystal's. Glassy ones have 0.15 to 0.4 of it, and some lie between.", "The hybrid's gaps of these glasses can miss those of real films by about 2 eV either way. Silica's is 9.9 eV against a measured 8.9 (Afanas'ev and Stesmans, 2000).", "The quick quench leaves defects in some films, such as molecules of water, or silicon with under four anions."], "this_stack": {"electron_barrier_ev": 2.01, "hole_barrier_ev": 2.672, "r2scan_gap_at_one_k_point_ev": 1.998}, "mean_of_all_stacks": {"electron_barrier_ev": 2.058, "hole_barrier_ev": 2.623, "percent_with_a_gap": 100.0}, "partly_crystallised": false, "strongest_bragg_peak_of_the_cations": 0.242, "closest_pair_across_without_hydrogen": {"atoms": "Se–O", "angstrom": 3.0}, "hydrogens_on_no_anion": 0, "oxygens_with_two_or_more_hydrogens": 0, "silicons_with_under_four_anions": 0, "quench_ps": 14.4, "structure_from_learned_potential": {"lattice_angstrom": [[11.46, 0.0, 0.0], [-5.73, 9.924, 0.0], [0.0, 0.0, 25.616]], "sites_fractional": [["Mo", 0.1662, 0.6784, 0.0656], ["Se", 0.8331, 0.3452, 0.0013], ["Se", 0.8329, 0.3457, 0.1303], ["Mo", 0.3323, 0.0113, 0.066], ["Se", 0.9995, 0.6781, 0.0008], ["Se", 0.9995, 0.6788, 0.1299], ["Mo", 0.1652, 0.1772, 0.0667], ["Se", 0.833, 0.845, 0.001], ["Se", 0.835, 0.8464, 0.1297], ["Mo", 0.3311, 0.5102, 0.0664], ["Se", 0.0003, 0.1784, 0.0015], ["Se", 0.9984, 0.1781, 0.1307], ["Mo", 0.4993, 0.8477, 0.0664], ["Se", 0.1665, 0.511, 0.0012], ["Se", 0.1653, 0.5117, 0.1305], ["Mo", 0.4998, 0.3455, 0.0662], ["Se", 0.1669, 0.0128, 0.0011], ["Se", 0.1657, 0.0104, 0.1307], ["Mo", 0.6679, 0.6792, 0.0661], ["Se", 0.3311, 0.3427, 0.0026], ["Se", 0.3328, 0.3449, 0.131], ["Mo", 0.833, 0.0117, 0.0657], ["Se", 0.4997, 0.6807, 0.0033], ["Se", 0.4984, 0.6789, 0.1299], ["Mo", 0.6666, 0.1785, 0.0659], ["Se", 0.3329, 0.8457, 0.0012], ["Se", 0.3316, 0.8449, 0.1307], ["Mo", 0.833, 0.512, 0.0657], ["Se", 0.4996, 0.1789, 0.0014], ["Se", 0.4996, 0.1785, 0.1306], ["Mo", 0.0003, 0.8455, 0.0653], ["Se", 0.6659, 0.5118, 0.0013], ["Se", 0.6668, 0.5126, 0.1307], ["Mo", 0.9995, 0.3449, 0.0659], ["Se", 0.6661, 0.0121, 0.0011], ["Se", 0.6669, 0.0125, 0.1307], ["O", 0.2361, 0.6285, 0.7023], ["O", 0.7718, 0.2934, 0.7507], ["O", 0.2685, 0.856, 0.7797], ["O", 0.5841, 0.9919, 0.3872], ["O", 0.5862, 0.218, 0.3297], ["O", 0.6048, 0.4649, 0.3079], ["O", 0.302, 0.3541, 0.7912], ["Hf", 0.4322, 0.9792, 0.723], ["Hf", 0.8342, 0.6863, 0.774], ["O", 0.2249, 0.8973, 0.8807], ["O", 0.8918, 0.2316, 0.6108], ["O", 0.0572, 0.6306, 0.5845], ["O", 0.1016, 0.7405, 0.6752], ["O", 0.6663, 0.0168, 0.4834], ["Hf", 0.5424, 0.4975, 0.6739], ["O", 0.5631, 0.532, 0.506], ["Hf", 0.8528, 0.9391, 0.6949], ["Hf", 0.0516, 0.2253, 0.6478], ["O", 0.0883, 0.8398, 0.4933], ["O", 0.8381, 0.7812, 0.5208], ["O", 0.0061, 0.5068, 0.492], ["Hf", 0.9472, 0.6797, 0.5312], ["O", 0.7722, 0.4546, 0.3777], ["O", 0.7574, 0.2332, 0.4212], ["Hf", 0.4793, 0.7734, 0.3678], ["O", 0.2561, 0.3301, 0.3267], ["O", 0.2406, 0.448, 0.5023], ["O", 0.5424, 0.7742, 0.4462], ["O", 0.623, 0.7834, 0.5408], ["Hf", 0.44, 0.0257, 0.3442], ["Hf", 0.7734, 0.2315, 0.6815], ["Hf", 0.7458, 0.774, 0.5927], ["O", 0.5805, 0.1001, 0.6718], ["Hf", 0.883, 0.6152, 0.6623], ["Hf", 0.1161, 0.2365, 0.3792], ["Hf", 0.9976, 0.9618, 0.4769], ["O", 0.1284, 0.5262, 0.7919], ["O", 0.6882, 0.7141, 0.2301], ["O", 0.3567, 0.0537, 0.4197], ["Hf", 0.5925, 0.4103, 0.5558], ["O", 0.8733, 0.1287, 0.6993], ["Hf", 0.3039, 0.4798, 0.5721], ["Hf", 0.1752, 0.5213, 0.4501], ["O", 0.3421, 0.8904, 0.6441], ["O", 0.9408, 0.8167, 0.7056], ["O", 0.8617, 0.4258, 0.6467], ["Hf", 0.5743, 0.7415, 0.7519], ["Si", 0.2456, 0.1635, 0.5579], ["O", 0.1827, 0.2479, 0.5867], ["O", 0.5253, 0.8801, 0.7435], ["O", 0.3354, 0.8302, 0.3796], ["O", 0.644, 0.6292, 0.8017], ["O", 0.619, 0.609, 0.3941], ["O", 0.8386, 0.0586, 0.4042], ["O", 0.188, 0.0993, 0.5008], ["O", 0.5918, 0.9848, 0.5778], ["Hf", 0.7878, 0.0812, 0.5499], ["Si", 0.1834, 0.9033, 0.8204], ["O", 0.1551, 0.3423, 0.702], ["O", 0.8539, 0.8172, 0.4241], ["O", 0.7811, 0.8573, 0.7652], ["O", 0.7862, 0.51, 0.8264], ["O", 0.4423, 0.5749, 0.7087], ["O", 0.8613, 0.7596, 0.3266], ["O", 0.5067, 0.3346, 0.8183], ["Hf", 0.4128, 0.4612, 0.3689], ["O", 0.3613, 0.6816, 0.5777], ["Hf", 0.2419, 0.8523, 0.4437], ["O", 0.135, 0.4548, 0.6082], ["Hf", 0.2563, 0.4881, 0.7533], ["O", 0.4708, 0.8897, 0.2983], ["Hf", 0.6616, 0.6949, 0.4661], ["O", 0.8022, 0.4724, 0.5482], ["Hf", 0.8742, 0.9376, 0.3589], ["O", 0.2089, 0.0505, 0.8088], ["O", 0.4457, 0.3204, 0.7037], ["O", 0.0723, 0.7275, 0.4015], ["O", 0.3351, 0.5763, 0.3988], ["Hf", 0.2245, 0.6847, 0.6294], ["O", 0.6952, 0.2234, 0.87], ["O", 0.3915, 0.9568, 0.5215], ["Si", 0.7143, 0.0775, 0.4234], ["O", 0.8302, 0.5909, 0.4638], ["O", 0.9258, 0.5842, 0.7386], ["O", 0.0602, 0.0441, 0.4052], ["Hf", 0.6633, 0.2981, 0.8087], ["O", 0.6816, 0.8438, 0.3374], ["Hf", 0.1182, 0.6676, 0.754], ["O", 0.8352, 0.969, 0.6111], ["Si", 0.6229, 0.3656, 0.3491], ["O", 0.2504, 0.0522, 0.5966], ["O", 0.7033, 0.5706, 0.6145], ["O", 0.29, 0.7245, 0.477], ["O", 0.3908, 0.2737, 0.5343], ["Hf", 0.1339, 0.9338, 0.66], ["Hf", 0.6589, 0.6646, 0.3033], ["Hf", 0.8825, 0.6603, 0.3903], ["O", 0.6753, 0.7688, 0.6714], ["O", 0.0313, 0.7748, 0.8075], ["O", 0.417, 0.6235, 0.8034], ["Hf", 0.4612, 0.0485, 0.5924], ["O", 0.5958, 0.3136, 0.4839], ["O", 0.5613, 0.2451, 0.5948], ["O", 0.2871, 0.309, 0.4257], ["O", 0.8255, 0.2657, 0.523], ["Hf", 0.4853, 0.8394, 0.5142], ["O", 0.9918, 0.1081, 0.3142], ["O", 0.4657, 0.5024, 0.9075], ["O", 0.0567, 0.0583, 0.6705], ["O", 0.7207, 0.5689, 0.7126], ["Hf", 0.3959, 0.2281, 0.4545], ["Hf", 0.7921, 0.3839, 0.4665], ["Hf", 0.4715, 0.4893, 0.8328], ["O", 0.4931, 0.1348, 0.7729], ["O", 0.4679, 0.6211, 0.3158], ["O", 0.4535, 0.4609, 0.6033], ["O", 0.0637, 0.3621, 0.4064], ["Hf", 0.3534, 0.206, 0.7659], ["O", 0.5006, 0.3373, 0.3905], ["O", 0.9438, 0.7748, 0.6056], ["O", 0.2995, 0.034, 0.3038], ["Hf", 0.9449, 0.4172, 0.5734], ["O", 0.2814, 0.0385, 0.7091], ["O", 0.9264, 0.0612, 0.5129], ["H", 0.2916, 0.111, 0.2949], ["H", 0.622, 0.707, 0.2053], ["H", 0.5483, 0.9219, 0.276], ["H", 0.0393, 0.1276, 0.2816], ["H", 0.7055, 0.1568, 0.8885], ["H", 0.8713, 0.524, 0.8394], ["H", 0.2192, 0.8152, 0.8925], ["H", 0.4655, 0.5735, 0.9275]]}, "structure_after_r2scan": {"lattice_angstrom": [[11.46, 0.0, 0.0], [-5.73, 9.924, 0.0], [0.0, 0.0, 25.616]], "sites_fractional": [["Mo", 0.1548, 0.6924, 0.068], ["Se", 0.8212, 0.3595, 0.0029], ["Se", 0.8206, 0.3592, 0.1328], ["Mo", 0.3209, 0.026, 0.0678], ["Se", 0.9882, 0.6922, 0.0028], ["Se", 0.9878, 0.6928, 0.1327], ["Mo", 0.1535, 0.1914, 0.0686], ["Se", 0.8215, 0.8591, 0.0025], ["Se", 0.823, 0.8607, 0.1319], ["Mo", 0.3193, 0.5239, 0.0682], ["Se", 0.9881, 0.1928, 0.0031], ["Se", 0.9863, 0.1918, 0.133], ["Mo", 0.4875, 0.8609, 0.0679], ["Se", 0.1541, 0.5253, 0.003], ["Se", 0.1537, 0.5254, 0.1331], ["Mo", 0.4875, 0.3591, 0.0678], ["Se", 0.1548, 0.0266, 0.0029], ["Se", 0.1542, 0.0248, 0.1331], ["Mo", 0.6558, 0.6925, 0.0678], ["Se", 0.3184, 0.3563, 0.0038], ["Se", 0.3209, 0.3585, 0.1333], ["Mo", 0.8207, 0.0258, 0.0674], ["Se", 0.4873, 0.6931, 0.0043], ["Se", 0.487, 0.6927, 0.1318], ["Mo", 0.6543, 0.1929, 0.0677], ["Se", 0.3208, 0.8594, 0.0031], ["Se", 0.3209, 0.8597, 0.133], ["Mo", 0.8211, 0.5257, 0.0679], ["Se", 0.4874, 0.1929, 0.0027], ["Se", 0.4877, 0.1927, 0.1328], ["Mo", 0.9885, 0.8596, 0.0674], ["Se", 0.655, 0.5253, 0.0029], ["Se", 0.6546, 0.5253, 0.1327], ["Mo", 0.9874, 0.3592, 0.068], ["Se", 0.6542, 0.0267, 0.0027], ["Se", 0.6546, 0.0265, 0.1327], ["O", 0.2401, 0.6239, 0.7011], ["O", 0.7715, 0.2905, 0.7495], ["O", 0.2721, 0.8514, 0.7786], ["O", 0.5886, 0.988, 0.3869], ["O", 0.5898, 0.2139, 0.3298], ["O", 0.6091, 0.4615, 0.3077], ["O", 0.3052, 0.3503, 0.7902], ["Hf", 0.4364, 0.9761, 0.7224], ["Hf", 0.836, 0.6826, 0.7731], ["O", 0.2285, 0.894, 0.8792], ["O", 0.8954, 0.2284, 0.6098], ["O", 0.0632, 0.6278, 0.5833], ["O", 0.1058, 0.7363, 0.6743], ["O", 0.6716, 0.0137, 0.483], ["Hf", 0.5442, 0.4913, 0.6733], ["O", 0.5645, 0.5265, 0.5052], ["Hf", 0.8566, 0.9366, 0.6947], ["Hf", 0.0545, 0.2208, 0.6468], ["O", 0.0929, 0.8368, 0.4928], ["O", 0.8425, 0.7763, 0.5203], ["O", 0.0087, 0.5064, 0.4914], ["Hf", 0.9524, 0.6752, 0.5298], ["O", 0.7755, 0.4506, 0.3775], ["O", 0.7609, 0.2293, 0.4206], ["Hf", 0.4836, 0.7696, 0.3682], ["O", 0.2568, 0.3298, 0.3274], ["O", 0.2408, 0.4441, 0.5017], ["O", 0.5476, 0.7708, 0.4464], ["O", 0.6293, 0.7804, 0.5404], ["Hf", 0.4444, 0.0216, 0.3446], ["Hf", 0.7772, 0.2295, 0.6806], ["Hf", 0.7517, 0.7714, 0.5923], ["O", 0.5845, 0.0977, 0.6714], ["Hf", 0.8861, 0.6119, 0.6616], ["Hf", 0.1182, 0.2323, 0.3797], ["Hf", 0.0013, 0.957, 0.4765], ["O", 0.1295, 0.5208, 0.7901], ["O", 0.6785, 0.7093, 0.2301], ["O", 0.3619, 0.0511, 0.4193], ["Hf", 0.5968, 0.4069, 0.5555], ["O", 0.8759, 0.1257, 0.6985], ["Hf", 0.3064, 0.4744, 0.5712], ["Hf", 0.1777, 0.5196, 0.4494], ["O", 0.3479, 0.8863, 0.6435], ["O", 0.9442, 0.8132, 0.7044], ["O", 0.8653, 0.423, 0.6459], ["Hf", 0.5778, 0.7369, 0.7508], ["Si", 0.2495, 0.1592, 0.5573], ["O", 0.1856, 0.2431, 0.5858], ["O", 0.5278, 0.8753, 0.7428], ["O", 0.34, 0.8265, 0.3806], ["O", 0.6453, 0.624, 0.8008], ["O", 0.6221, 0.6054, 0.3939], ["O", 0.8437, 0.0547, 0.4042], ["O", 0.1917, 0.0949, 0.5002], ["O", 0.5968, 0.9808, 0.5774], ["Hf", 0.7926, 0.0786, 0.5494], ["Si", 0.1864, 0.8986, 0.8188], ["O", 0.1595, 0.3384, 0.7004], ["O", 0.8585, 0.8121, 0.4234], ["O", 0.7849, 0.852, 0.7647], ["O", 0.7887, 0.507, 0.8252], ["O", 0.4454, 0.5696, 0.7075], ["O", 0.8645, 0.7549, 0.3263], ["O", 0.5102, 0.3328, 0.8176], ["Hf", 0.4145, 0.4569, 0.3693], ["O", 0.3662, 0.6769, 0.5769], ["Hf", 0.2485, 0.8505, 0.4445], ["O", 0.139, 0.4507, 0.6075], ["Hf", 0.2589, 0.4838, 0.7523], ["O", 0.4739, 0.8841, 0.2988], ["Hf", 0.6667, 0.6899, 0.4657], ["O", 0.8064, 0.47, 0.5479], ["Hf", 0.8778, 0.9326, 0.3583], ["O", 0.2117, 0.0462, 0.8076], ["O", 0.4506, 0.3146, 0.7031], ["O", 0.0766, 0.7199, 0.4027], ["O", 0.3393, 0.5736, 0.3997], ["Hf", 0.2294, 0.6813, 0.6285], ["O", 0.6972, 0.2215, 0.8698], ["O", 0.3968, 0.9538, 0.521], ["Si", 0.719, 0.0739, 0.423], ["O", 0.8318, 0.5875, 0.4629], ["O", 0.9284, 0.5806, 0.7372], ["O", 0.0633, 0.0393, 0.4051], ["Hf", 0.6649, 0.2942, 0.8085], ["O", 0.6854, 0.8395, 0.3377], ["Hf", 0.1208, 0.6634, 0.7525], ["O", 0.8401, 0.9659, 0.611], ["Si", 0.6262, 0.3617, 0.3489], ["O", 0.2536, 0.0481, 0.5963], ["O", 0.7061, 0.5677, 0.6139], ["O", 0.2944, 0.7211, 0.4775], ["O", 0.395, 0.2691, 0.5342], ["Hf", 0.1362, 0.93, 0.6598], ["Hf", 0.6614, 0.6604, 0.3032], ["Hf", 0.8883, 0.6564, 0.3898], ["O", 0.6789, 0.7664, 0.671], ["O", 0.0347, 0.7708, 0.8056], ["O", 0.4191, 0.619, 0.8015], ["Hf", 0.4665, 0.0445, 0.592], ["O", 0.5999, 0.3102, 0.4834], ["O", 0.5675, 0.2419, 0.594], ["O", 0.2893, 0.3042, 0.426], ["O", 0.8314, 0.2637, 0.522], ["Hf", 0.4905, 0.8341, 0.5141], ["O", 0.9967, 0.103, 0.3142], ["O", 0.4639, 0.5058, 0.907], ["O", 0.0605, 0.0553, 0.6704], ["O", 0.7233, 0.5667, 0.7118], ["Hf", 0.3999, 0.2245, 0.4541], ["Hf", 0.795, 0.3798, 0.4657], ["Hf", 0.4733, 0.487, 0.8326], ["O", 0.4962, 0.1311, 0.7727], ["O", 0.4712, 0.6163, 0.3169], ["O", 0.4558, 0.4551, 0.603], ["O", 0.0669, 0.3594, 0.4063], ["Hf", 0.3573, 0.2029, 0.7658], ["O", 0.5038, 0.3338, 0.3902], ["O", 0.9487, 0.7713, 0.6047], ["O", 0.3037, 0.0249, 0.3037], ["Hf", 0.9493, 0.4146, 0.5726], ["O", 0.2844, 0.0339, 0.7086], ["O", 0.9301, 0.0561, 0.5127], ["H", 0.2802, 0.0828, 0.2852], ["H", 0.6106, 0.7066, 0.2072], ["H", 0.5498, 0.9145, 0.2756], ["H", 0.0369, 0.1284, 0.2802], ["H", 0.7108, 0.1602, 0.8907], ["H", 0.873, 0.5211, 0.8394], ["H", 0.2312, 0.8162, 0.8913], ["H", 0.4672, 0.5778, 0.9277]]}, "definitions": "The barrier for holes is the channel's valence edge less the insulator's, and that for electrons is the insulator's conduction edge less the channel's. By our own rule, the glass's valence edge passes over one filled level for every 20 anions, which in oxides usually puts it 0.2 to 0.7 eV under the highest, and with nitrogen can put it further. Its conduction edge passes over up to as many empty levels that are spread over fewer than ten atoms.", "run_times": ["r²SCAN and HSE06 on the channel in our DFT code, 2 runs (3 to 12 atoms): 10 to 58 s each on 16 vCPUs (AMD EPYC).", "melt, quench and vibrations of the glass with PET-MAD, 6 runs (99 atoms): 1,576 to 2,757 s each on 4 vCPUs (AMD EPYC).", "r²SCAN relaxation of the glass in our DFT code, 6 runs (99 atoms): 158 to 299 s each on 16 vCPUs (AMD EPYC, Intel Xeon).", "levels of the glass in our DFT code, once with HSE06 and twice with dielectric-dependent PBE0, 6 runs (99 atoms): 419 to 753 s each on 16 vCPUs (AMD EPYC, Intel Xeon).", "melt and quench of the film with PET-MAD, 16 runs (132 atoms): 830 to 1,833 s each on 4 vCPUs (AMD EPYC, Intel Xeon).", "relaxation of the sheet on the film with PET-MAD and D3, 16 runs (168 atoms): 547 to 897 s each on 4 vCPUs (AMD EPYC).", "r²SCAN+rVV10 relaxation of the stack in our DFT code, 16 runs (168 atoms): 97 to 411 s each on 16 vCPUs (AMD EPYC, Intel Xeon)."]}